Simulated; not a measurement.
{"formula": "ScNi2Ga", "space_group": "Fm-3m", "property": "surface energy and work function", "of": {"face": "(1 1 1)", "terminations": ["Ni, with Ga at 0.86 Å beneath it as cut", "Sc, with Ni at 0.86 Å beneath it as cut"]}, "method": {"name": "r²SCAN on a slab", "program": "dft", "known_error": "In our r²SCAN tests, work functions were 0.2 eV too low on average and up to 0.7 (37 faces of 16 crystals), and five elements' mean surface energies within 21% of measurement; compounds' are untested."}, "notes": ["The slab has no spin, so any moment that Ni would take up at the face is left out.", "The surface stress is rough: in our test on one face of a metal, it went from 0.8 to 1.9 N/m with the mesh and the thickness.", "The cut breaks 25.8 Sc–Ni (2.59 Å), 19.3 Ni–Ni (2.99 Å), 19.3 Sc–Ga (2.99 Å) and 12.9 Ni–Ga (2.59 Å) bonds per nm², for the two new faces together.", "The slab's two sides differ, so its energy and stress are their means, and any pair of numbers is in the order of the terminations.", "The slab is bare and stoichiometric. A learned potential (PET-OMat) chose its cut and starting positions, from which r²SCAN relaxed it, with its middle held. A reconstruction may have been missed, and no other thickness was tried.", "The remaining notes are on the crystal's structure and ground state.", "A real form can lie above another if it is made at high pressure or temperature. DFT can also misrank two forms, as r²SCAN puts rutile above anatase, and hcp Co above bcc."], "structure": {"cell": {"a": 5.987}, "sites": [["Sc", "4a", 0, 0, 0], ["Ni", "8c", 0.25, 0.25, 0.25], ["Ga", "4b", 0.5, 0.5, 0.5]], "relaxed_in": "r²SCAN", "starting_structure": "a measured one from the Crystallography Open Database", "slab": {"atoms": 20, "thickness_A": 17.3, "surface_cell": {"a": 4.23, "b": 4.23, "gamma": 120.0}}}, "values": {"mean_surface_energy_J_per_m2": 1.73, "work_function_eV": [4.44, 2.7], "mean_tensile_surface_stress_averaged_over_directions_N_per_m": 3.7, "outer_atoms_move_out_from_slab_middle_A": [{"Ni": -0.27}, {"Sc": 0.02}]}, "ground_state": {"method": "r²SCAN", "program": "dft", "energy_above_hull_meV_per_atom": 26, "magnetic_order": "none"}, "notes_on_the_results": {"notes": ["Another cut of this face gives 1.84 J/m².", "The remaining notes are on the crystal's structure and ground state.", "Another structure of this formula, one from OQMD in space group P6_3/mmc, lies 7 meV per atom below the crystal."]}, "run_times": {"this_property": ["The learned potential PET-OMat, first guess at the structure, which DFT may not use (4 atoms): 10 s on 4 vCPUs (AMD EPYC).", "The learned potential PET-OMat, screening and relaxations of candidate slabs, 3 runs (at most 112 atoms): from 35 s (1 face) to 2.3 min (7 faces) on 16 vCPUs (AMD EPYC), summing to 3.8 min.", "r²SCAN relaxation in a fixed cell, 5 runs (cell with vacuum): from 15 s (20 atoms, 81 k-points, 4 steps) to 78 s (40 atoms, 45 k-points, 5 steps) on 16 vCPUs (AMD EPYC), summing to 3.7 min.", "r²SCAN single point, 7 runs: from 22 s (20 atoms, 169 k-points, cell with vacuum) to 97 s (40 atoms, 104 k-points, cell with vacuum) on 16 vCPUs (AMD EPYC), summing to 5.2 min.", "r²SCAN single point, 3 runs (4 atoms): from 26 s (3,211 k-points) to 53 s (4,030 k-points) on 4 vCPUs (AMD EPYC), summing to 1.8 min.", "Together these used 3.5 vCPU-hours.", "These runs were for 5 cuts of its faces together."]}}